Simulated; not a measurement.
{"formula": "HgCd3Te4", "space_group": "P-43m", "property": "barrier to an ion's migration", "of": {"ion": "Cd", "charge": 2, "mechanism": "vacancy", "path": "the easiest"}, "method": {"name": "HSE06 in a supercell, on paths from nudged elastic bands in the learned potential PET-MAD", "program": "The DFT code, with UPET 0.3.1 and ASE 3.30 for the paths", "known_error": "In our tests on 21 barriers of charged defects in insulators, nearly all of them vacancies, HSE06 missed the measured one by 0.16 eV on average and was too low in 17, where r²SCAN missed by 0.13 eV."}, "notes": ["The barrier is the least energy, above the lowest form of one isolated vacancy, at which the hops that were found join into an endless path. The energy to make the vacancy, its binding to other defects, and zero-point motion are left out.", "The potential's own values, the neighbours at the saddle and the size corrections come from structures that the learned potential PET-MAD relaxed and DFT didn't. The potential was trained on r²SCAN, and has no notion of charge.", "Each energy has its own size correction, for the strain between the defect and its periodic copies, which the potential finds in a cell of 256 atoms. By a sum over point charges, the charge's interaction with its copies makes the barrier too high by about 0.5 eV divided by the static permittivity, which wasn't calculated.", "HSE06 samples the supercell's whole zone with a mesh of 4 k-points.", "Fixed settings of the search for hops, unless a run says otherwise: BFGS relaxes the defect's forms to 0.015 eV/Å or for 150 steps, whichever comes first. A band starts with 5 to 9 images between its ends, and has springs of 1 eV/Å² and the improved tangent. FIRE moves it to 0.3 eV/Å or for 25 steps, and then, with its top image climbing and looser limits for the others, to 0.04 eV/Å or for 80 steps. A band that passes a resting place is split there. A top image that hasn't settled is then moved on its own, by BFGS. A hop is given up if its ends relax to other places, if over 0.12 eV/Å is left on its top image, or if an atom jumps over 2.2 Å between images. In a larger cell BFGS relaxes each form and saddle to 0.01 eV/Å or for 110 steps, with a saddle kept from moving along its band. Any band still running 120 minutes into the search is stopped, and so is any relaxation at 180 minutes.", "Fixed settings of DFT's correction of a hop: it takes up to 10 quasi-Newton steps, which start from the potential's force constants and move no atom over 0.2 Å. They end once the next is predicted to change the energy by under 0.02 eV, or 0.06 after the last that is allowed, and that change is added. A saddle whose first forces reach 0.15 eV/Å (rms) is also tested by a step off it, if any step is left. HSE06 takes its own such steps after the semilocal functional's, from that one's geometry and force constants wherever it has settled the cell.", "The values leave out spin–orbit coupling.", "The remaining notes are on the crystal's structure and ground state.", "The ground state's two gaps alone don't show whether spin–orbit coupling has inverted the bands.", "Without spin–orbit coupling, a narrow gap in r²SCAN+rVV10 of a compound of Sb, Te, Hg or Tl can be too wide as well as too narrow.", "With spin–orbit coupling a gap in r²SCAN+rVV10 is usually too narrow, unless the bands are inverted, so it needn't be nearer the real one than the gap without."], "caution": "Some of these results are doubtful; see the notes after them.", "structure": {"cell": {"a": 6.519}, "sites": [["Hg", "1a", 0, 0, 0], ["Cd", "3c", 0, 0.5, 0.5], ["Te", "4e", 0.2506, 0.2506, 0.2506]], "relaxed_in": "r²SCAN+rVV10", "starting_structure": "an ordered model of a disordered alloy, made by putting other elements into a structure from the Materials Project or the Crystallography Open Database and relaxing it with the learned potential PET-OMat"}, "values": {"barrier_eV": 1.14, "path_crosses_the_crystal": "in all three directions", "hops_calculated_in_DFT": [{"between": "two Cd sites", "length_Å": 4.61, "direction": "along ⟨110⟩", "saddle_above_the_lowest_form_eV": 1.14}], "neighbours_of_the_moving_ion": {"at_the_limiting_saddle": "5 Te at 2.73 to 3.11 Å and 1 Hg at 3.59 Å", "nearest_other_atom_there": "Cd at 3.62 Å", "nearest_Te_there_had_they_not_moved": "2.40 to 3.37 Å", "nearest_Te_when_it_is_on_its_lattice_site": "4 at 2.82 Å"}, "size_correction_in_the_barrier_eV": -0.01, "by_the_learned_potential_alone": {"barrier_eV": 1.06, "energies_along_the_limiting_hop_without_size_correction_eV": [0.0, 0.09, 0.3, 0.61, 0.95, 1.07, 0.94, 0.61, 0.33, 0.11, 0.0], "limiting_hop_bows_by_Å": 0.9}}, "ground_state": {"method": "r²SCAN+rVV10", "program": "dft", "energy_above_hull_meV_per_atom": 4, "magnetic_order": "none"}, "notes_on_the_results": {"notes": ["The supercell has 64 atoms and repeats every 13.0 Å, with the crystal's lattice held. The vacancy is made by removing Cd²⁺, against a uniform background charge, so no polaron goes with it. The lattice is r²SCAN+rVV10's, and HSE06's own could give another barrier. Nothing is added to HSE06 for the dispersion forces that the ground state's method has. The potential has no notion of charge, so its own energies may be those of another charge.", "For the vacancy and the saddle, DFT's energy is that of a structure which the potential relaxed and DFT didn't, since DFT's forces on it were already small.", "For comparison, r²SCAN+rVV10 by the DFT code puts the limiting saddle 1.02 eV above the same form of the vacancy, with the same correction for the cell's size, where HSE06 has 1.14. The semilocal functional's forces were already small for the vacancy and the saddle, which it left as the potential had relaxed them.", "On the vacancy and the saddle as the potential had relaxed them, HSE06 found forces of 0.04 and 0.05 eV/Å (rms), so small that the gain from relaxing was only estimated.", "In the supercell the potential has 1.07 eV for the saddle that limits its own easiest path, and on the same structures, with no atom moved, a second potential, PET-OMat, has 1.02 eV.", "The search follows a limited number of forms and hops, and can miss a lower path. Of 3 candidate hops, 2 were followed to a saddle."]}, "run_times": {"this_property": ["HSE06 single point (8 atoms, 32 k-points): 13 s on 16 vCPUs (AMD EPYC).", "HSE06 single point, 2 runs (63 atoms, 4 k-points, charged cell): 1.8 to 2.0 min each on 32 vCPUs.", "r²SCAN+rVV10 single point (8 atoms, 32 k-points): 6 s on 4 vCPUs (AMD EPYC).", "r²SCAN+rVV10 single point, 2 runs (63 atoms, 4 k-points, charged cell): 29 to 30 s each on 16 vCPUs (AMD EPYC).", "The learned potential PET-MAD, relaxations and nudged elastic bands for a vacancy's hops (63 atoms, at least 2 paths, minima and saddles relaxed again with 255 atoms): 2.0 min on 16 vCPUs (AMD EPYC).", "The learned potential PET-MAD, finite-difference Hessian to precondition DFT's steps, 2 runs (63 atoms): 45 to 47 s each on 4 vCPUs (AMD EPYC).", "Together these used 3.0 vCPU-hours."]}}